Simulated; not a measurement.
{"formula": "YZr2Ag", "space_group": "P4mm", "property": "optical response and colour of a metal", "method": {"name": "r²SCAN", "program": "dft", "known_error": "In our tests on 21 metals, its reflectance near 633 nm missed the measured one by 4 percentage points in the median, but by 19 to 28 in copper, TiN and AuAl₂, and in an earlier test by 38 in VN."}, "notes": ["The spectrum is that of independent particles, without local fields or spin–orbit coupling. The free electrons' damping isn't calculated, but taken as 0.1 eV. The transitions between bands are smeared by 0.1 eV, and their lifetimes, which would smooth peaks and dips, are left out.", "A reflectance is a flat surface's at normal incidence, and the colour is that of its mirror reflection in daylight. They and ε are means over polarisations. The film is free-standing and has that mean ε, and the sunlight is AM1.5G. The sphere is far smaller than the wavelength, and a value for a range is a mean over photon energy.", "r²SCAN puts the filled d bands of Ag too high, so any transitions from them begin too low, in a true metal by some tenths of an eV. These are the figures of the magnetic order that is given, and can change much with that order. The plasma energy and colour can be far off if the moments are false.", "The lowest plasmon is taken as the first energy at which ε₁ rises through zero with an ε₂ under 2, or under 5 if that zero is sharp. The strongest peak of energy loss can lie far higher. Over 8 eV ε₁ often grazes zero, so the plasmon can be many eV wide, and another zero could have counted. Its energy hasn't been tested against measurement."], "caution": "The crystal's structure or ground state is in some doubt; see the notes after the results.", "structure": {"cell": {"a": 3.332, "c": 8.532}, "sites": [["Y", "1a", 0, 0, 0], ["Zr", "1a", 0, 0, 0.4637], ["Zr", "1b", 0.5, 0.5, 0.7056], ["Ag", "1b", 0.5, 0.5, 0.2489]], "relaxed_in": "r²SCAN", "starting_structure": "a calculated one from the Alexandria database"}, "values": {"unscreened_plasma_energy_of_free_electrons_eV": 3.19, "least_unscreened_plasma_energy_over_polarisations_eV": 2.68, "polarisation_of_plasmon_and_onset": "across c", "lowest_plasmon_eV": 12.75, "interband_onset_eV": null, "reflectance_percent": {"450 nm": 53, "550 nm": 58, "633 nm": 64, "650 nm": 65}, "permittivity_at_633_nm": {"ε1": -9.2, "ε2": 20}, "interband_ε2": {"0.5 eV": 61, "0.75 eV": 45, "1 eV": 45, "1.25 eV": 39, "1.5 eV": 33, "2 eV": 19, "3 eV": 12, "5 eV": 5.6}, "plasmonic_quality_−ε1/ε2_at_633_nm": 0.47, "colour_CIELAB": {"L*": 81, "a*": 2, "b*": 6, "C*": 6}, "sunlight_absorbed_by_an_opaque_piece_percent": 38, "daylight_through_a_10_nm_film_percent": 26, "width_of_hyperbolic_range_eV": 0.0, "absorption_of_a_small_sphere_in_water_um2_per_um3": {"400 to 700 nm": 18, "700 to 1350 nm": 4.0}, "mean_interband_ε2_from_800_to_2500_nm": 43}, "ground_state": {"method": "r²SCAN", "program": "dft", "energy_above_hull_meV_per_atom": 108, "magnetic_order": "ferromagnetic", "kind_of_order_is_decided_in_this_method": false}, "notes_on_the_results": {"notes": ["The free electrons' plasma energy is 3.19 eV (3.4 across c and 2.7 along c). The plasmon is given for light polarised across c, where the crystal conducts best. That polarisation's ε₁ first rises through zero at 0.80 eV, but with an ε₂ of 40 that is too damped to count as a plasmon. The lowest zero that is sharp, or has little loss, is the plasmon at 12.75 eV.", "For light polarised across c, the ε₂ of the transitions between bands is already over 1 at 0.3 eV, the lowest energy that is looked at, so no onset is given. A clear window, in which it stays under 1 just above the plasmon, is looked for only where the plasmon lies under 5 eV.", "At 633 nm, depending on the polarisation, it reflects 63% across c and 66% along c, a contrast of 3 points.", "The absorption of a small sphere of it in water has no strong, clear peak between 0.5 and 5 eV, but rises to 88 μm² per μm³ by 5 eV. The sphere's plasmon needs ε₁ near −3.5 and a small ε₂.", "From 1.02 eV to 1.29 eV, ε₁ is negative for one polarisation and positive for another, and that is the widest of several such stretches. But to count as hyperbolic it has to be larger in size than ε₂ in both, and no such range is 0.05 eV wide. Within that stretch it comes nearest at 1.10 eV, where ε is 6.3 + 40i across c and −9.4 + 55i along c.", "The remaining notes are on the crystal's structure and ground state.", "The magnetic order is undecided, since the lowest states are too close to rank with confidence. DFT often gives a metal weak moments that the real one lacks, so this one's may not be real."]}, "run_times": {"this_property": ["r²SCAN single point with independent-particle optics (4 atoms, 2,312 k-points, 1,156-point k-mesh for the optics, 71 bands, k·p interpolation between the k-points, spin-polarised): 70 s on 4 vCPUs (AMD EPYC)."]}}